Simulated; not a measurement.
{"formula": "BaZnInBi2", "space_group": "C2/m", "property": "relaxed structure and formation energy", "method": {"name": "r²SCAN+rVV10", "program": "dft"}, "notes": ["The values with spin–orbit coupling rest on a further run, with no atom moved. All the others leave it out.", "The hull is built from a list of measured and predicted phases of these elements, in the same method. Most of those were relaxed by a learned potential and then loosely by DFT, which in a few left the potential's cell as it was.", "Without spin–orbit coupling, which lowers free atoms of Tl, Pb, Bi and Po, the cohesive energy is too high.", "The states at the Fermi level are averaged over about 0.1 eV.", "A label such as Bi1 counts that element's sites, in the structure's order.", "The formation energy is relative to bcc Ba, hcp Zn, fcc In and rhombohedral Bi.", "Our list of phases has no other structure of this formula, so none was compared."], "caution": "Some of these results are doubtful; see the notes after them.", "values": {"formation_energy_eV_per_atom": -0.404, "energy_above_hull_meV_per_atom": 120, "cohesive_energy_eV_per_atom": 2.73, "band_gap_eV": 0.0, "states_at_fermi_level_per_eV_per_atom": 0.26, "unenhanced_sommerfeld_coefficient_mJ_per_K2_per_mol_of_atoms": 0.6, "density_g_per_cm3": 7.39, "volume_Å3_per_atom": 33.04, "magnetic_order": "none", "formation_energy_with_spin_orbit_eV_per_atom": -0.396, "band_gap_with_spin_orbit_eV": 0.0, "states_at_fermi_level_with_spin_orbit_per_eV_per_atom": 0.28, "dimensions_of_bonding": 3, "is_polar": false, "nearest_neighbours_Å": {"Zn–Zn": 2.56, "Zn–Bi": 2.86, "In–Bi": 3.03, "Ba–Bi": 3.57}, "neighbours": {"Ba": "7 Bi at 3.57 to 3.89 Å, 1 Zn at 3.62 Å and 3 In (1 at 3.72 and 2 at 3.91 Å)", "Zn": "1 Zn at 2.56 Å, 4 Bi (1 at 2.86, 2 at 2.95 and 1 at 3.29 Å), 2 In at 3.19 Å and 1 Ba at 3.62 Å", "In": "4 Bi (3 at 3.03 and 1 at 3.12 Å), 2 Zn at 3.19 Å and 3 Ba (1 at 3.72 and 2 at 3.91 Å)", "Bi1": "1 Zn at 2.86 Å, 2 In at 3.03 Å and 4 Ba (1 at 3.57, 1 at 3.76 and 2 at 3.89 Å)", "Bi2": "3 Zn (2 at 2.95 and 1 at 3.29 Å), 2 In at 3.03 and 3.12 Å, 3 Ba (2 at 3.58 and 1 at 3.77 Å) and 2 Bi at 3.62 Å"}, "lowest_mixture_of_other_formulas": [{"formula": "BaIn2Bi2", "space_group": "P2_1/m", "share_of_atoms": 0.5, "formation_energy_eV_per_atom": -0.538, "structure_is_by_analogy": true}, {"formula": "BaBi2", "space_group": "P2_1/m", "share_of_atoms": 0.254, "formation_energy_eV_per_atom": -0.817, "structure_is_by_analogy": true}, {"formula": "BaZn13", "space_group": "Fm-3c", "share_of_atoms": 0.215, "formation_energy_eV_per_atom": -0.219, "structure_is_from": "the Materials Project"}, {"formula": "Bi", "share_of_atoms": 0.031}], "energy_above_that_mixture_meV_per_atom": 120}, "structure": {"cell": {"a": 13.009, "b": 5.252, "c": 9.91, "beta": 102.6}, "sites": [["Ba", "4i", 0.1411, 0, 0.2099], ["Zn", "4i", 0.0977, 0, 0.5589], ["In", "4i", 0.4338, 0, 0.2728], ["Bi", "4i", 0.1543, 0, 0.8541], ["Bi", "4i", 0.3477, 0, 0.5425]], "relaxed_in": "r²SCAN+rVV10", "before_relaxation": {"source": "a calculated one from the Alexandria database", "space_group": "C2/m", "cell": {"a": 13.233, "b": 5.247, "c": 10.128, "beta": 102.65}, "sites": [["Ba", "4i", 0.132, 0, 0.2079], ["Zn", "4i", 0.0962, 0, 0.5611], ["In", "4i", 0.4326, 0, 0.2751], ["Bi", "4i", 0.1637, 0, 0.8595], ["Bi", "4i", 0.3431, 0, 0.5418]]}}, "notes_on_the_results": {"notes": ["DFT reaches this structure both by itself and after a learned potential has taken the relaxation's first steps. No distortion of lower symmetry was looked for, except any that an order of spins or orbitals brings, so the crystal may be unstable against one.", "In a separate calculation of its elastic constants at 0 K, a strain lowered the structure's energy, so it came out mechanically unstable. These values are for it undistorted.", "No moments survive from a start with parallel spins.", "Its electrons could fill whole bands, but these overlap the next by at least 1.34 eV."], "on_the_method": {"known_error": "On compounds with a large volume per atom in our tests, it missed measured formation enthalpies by 0.06 eV per atom and volumes by 1.7% on average. Its competing phases and elements may have used any of our builds. Put on one zero, their energies agreed within 0.13 meV per atom in nine of ten, but about one magnetic run in fifty ended in another state."}}, "run_times": {"relaxation_and_ground_state": ["The learned potential PET-MAD, first guess at the structure, which DFT may not use (10 atoms): 15 s on 4 vCPUs (AMD EPYC).", "r²SCAN+rVV10 single point, 3 runs (10 atoms): from 13 s (98 k-points, light settings) to 16 s (30 k-points, spin-polarised) on 4 vCPUs (Intel Xeon), summing to 44 s.", "r²SCAN+rVV10 single point, 2 runs (10 atoms): 7 s (98 k-points, spin-polarised, light settings) and 24 s (300 k-points) on 16 vCPUs.", "r²SCAN+rVV10 relaxation, 2 runs (10 atoms): 14 s (50 k-points, 7 steps) and 33 s (120 k-points, 8 steps) on 16 vCPUs (Intel Xeon).", "r²SCAN+rVV10 single point with band energies (10 atoms, 162 k-points, bands at 236 k-points): 11 s on 16 vCPUs (AMD EPYC).", "r²SCAN+rVV10 single point with density of states (10 atoms, 60 k-points, 480-point k-mesh for the density of states): 31 s on 16 vCPUs (Intel Xeon).", "r²SCAN+rVV10+SOC single point with density of states (10 atoms, 60 k-points, 480-point k-mesh for the density of states): 53 s on 16 vCPUs (Intel Xeon).", "Together these used 50 vCPU-minutes."]}}